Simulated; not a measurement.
{"material": "amorphous SiO₂/largely crystalline HfO₂ with an oxide layer of 50% Ca and 50% La, at 3.6×10¹⁴ cations/cm²", "family": "thinner and thicker dipole layers between amorphous silica and largely crystalline hafnia", "design": {"dopant": "Ca", "codopant": "La", "share": 50, "cations": 4}, "added_cations_1e14_per_cm2": {"Ca": 1.81, "La": 1.81}, "method": "Learned potentials made this structure. NEP89 quenched the two films, and PET-MAD relaxed them, and then, with every mass set to 25 u, melted the middle of the stack at 5000 K, held it at 3200 K for 4.5 ps, cooled it to 1400 K in 9 ps and then to 100 K, and relaxed it. r²SCAN at 500 eV (PAW, Γ point, dipole correction) then relaxed it for up to 12 steps, towards 0.12 eV/Å. Atoms tagged 0 stayed where the potentials put them, and those tagged 2 moved as one body. The undoped stacks' and crystalline oxides' values were calculated beforehand in the DFT code, with the same PAW files. A threshold shift is the vacuum step of a blank, which is the same stack with a layer of HfO₂, less this stack's. The blank's layer has as many cations as this one. What HSE06 adds to the blank is taken from a blank with eight. No cell was tested for whether bonds still join the silica to the hafnia.", "check_against_measurements": "At this dose the method failed its check. With La, Al and Y, mean shifts from the blank were 0.165 V off, where predicting no shift gives 0.166, though the three came out in the measured order. From the stack with no layer, which wasn't the check's zero, they were 0.05 V off. The measured values were interpolated or scaled from other doses, and the other elements and quantities are unchecked at this one. No measured shift was compared for Ca. Measured with La alone, in other stacks: −55 mV for each 10¹⁴/cm² (Suarez-Segovia et al., IEEE Electron Device Letters), and −0.35 V from a cap of unknown dose (Sato et al., VLSI Symposium 2008).", "limits": "There is no silicon channel, gate metal or fixed charge, and the layer was put at the interface by hand. The potentials have no explicit long-range electrostatics. PET-MAD's energies favour large dipoles more than r²SCAN's do, so it probably exaggerates differences between layers. The slab's free faces can set its gap. The melt's height is fixed by an assumed volume for each oxide, which the added thickness mostly repeats.", "note": "This is one small glass. Its step scatters from glass to glass by 0.6 to 1.2 V, depending on the layer, so only the mean of many is a prediction. A state's shares are as the DFT code divides it among the atoms, and another division would give other shares.", "zero_of_the_shifts": "The blank only adds HfO₂ to HfO₂, which should shift nothing, yet its vacuum step lies 0.21 ± 0.05 V from that of the stack with no layer, for an unknown cause. So the zero of these shifts is unsure by about that much, and those from the blank were mostly more negative than the measured ones.", "threshold_shift_of_all_cells_V": {"mean": -0.35, "standard_error": 0.078, "cells": 127, "mean_from_the_stack_with_no_layer": -0.136}, "r2SCAN": {"vacuum_step_hafnia_less_silica_eV": 0.222, "slab_gap_eV": 3.994, "highest_filled_state_shares": {"Si": 0.0, "O": 0.95, "Hf": 0.03, "Ca": 0.01, "La": 0.01}, "lowest_empty_state_shares": {"Si": 0.01, "O": 0.38, "Hf": 0.61, "Ca": 0.0, "La": 0.0}, "threshold_shift_V": -1.915, "largest_force_left_eV_per_angstrom": 0.106, "dopants": {"Ca": {"effective_coordination_number": 5.49, "oxygen_bond_angstrom": 2.379, "share_of_its_oxygens_on_Si": 0.67, "share_of_its_oxygens_on_Hf": 0.67}, "La": {"effective_coordination_number": 4.68, "oxygen_bond_angstrom": 2.355, "share_of_its_oxygens_on_Si": 0.64, "share_of_its_oxygens_on_Hf": 0.55}}, "Si_O_Si_bridges": 39, "oxygens_on_one_Si": 18, "O_O_bonds": 0}, "structure_from_the_learned_potentials": {"cell_angstrom": [10.5, 10.5, 28.0], "elements": "Si Si O O O Si O Si Si O O Si O O Si O O O O O O Si O O Si Si Si Si O O O Si O O O O Si O Si O O O O O Si O O O Si O O Si O Si O O Si O O O Si O Si O O O O O Si O Si O Hf O Hf O O O O O O O O O Hf Hf Hf Hf O O O O O O O Hf Hf Hf O O O O O Hf Hf O O O O Hf O Hf O O O Hf O Hf Hf O Hf O O Hf O O O O Hf Hf Hf O Hf O O O O O Hf O Hf O O O O O O O Ca La Ca La O", "tags": "110100111011100001001011010000100110001000000011011111000101111100111011111111111121212121222112112221222221222212122122121212212121112121111222111111111", "positions_angstrom": [[6.591, 5.506, 13.936], [5.684, 7.497, 9.547], [6.332, 1.3, 5.24], [10.144, 3.713, 13.724], [5.314, 8.679, 8.448], [4.929, 1.329, 6.094], [7.544, 1.689, 12.891], [8.004, 3.446, 10.524], [2.738, 6.596, 16.65], [9.841, 3.925, 6.968], [6.523, 3.446, 11.085], [9.011, 7.378, 15.896], [7.533, 6.416, 12.954], [1.359, 10.039, 5.487], [8.41, 9.022, 7.434], [3.289, 8.158, 5.667], [5.456, 6.79, 6.464], [8.867, 4.512, 11.396], [3.045, 9.826, 7.68], [9.927, 9.384, 7.006], [4.45, 6.548, 10.062], [8.284, 3.799, 7.429], [2.738, 2.407, 10.429], [10.09, 0.799, 12.638], [10.483, 0.13, 6.132], [9.01, 7.08, 12.838], [7.74, 1.018, 6.015], [6.879, 6.454, 7.158], [4.402, 2.863, 6.174], [0.426, 1.409, 7.002], [2.53, 0.273, 11.936], [3.821, 6.833, 6.446], [3.861, 0.31, 5.404], [7.872, 10.234, 11.418], [3.36, 0.076, 17.528], [8.003, 7.577, 6.83], [0.567, 2.962, 7.394], [3.082, 6.84, 7.925], [1.6, 3.527, 10.125], [7.867, 2.301, 7.001], [8.279, 9.181, 9.026], [9.19, 0.723, 5.261], [6.716, 6.516, 8.777], [3.444, 5.372, 5.82], [4.472, 10.071, 8.453], [1.948, 3.514, 6.819], [9.12, 5.773, 15.951], [4.223, 0.126, 9.94], [2.856, 9.693, 6.05], [0.88, 3.789, 11.564], [8.8, 2.03, 10.631], [3.409, 5.763, 9.086], [6.48, 8.217, 10.761], [2.782, 9.417, 12.95], [8.104, 3.951, 9.021], [0.556, 2.949, 9.012], [3.469, 4.04, 6.77], [3.126, 5.044, 16.87], [7.447, 10.14, 6.796], [9.018, 7.952, 11.455], [8.702, 1.078, 11.948], [3.323, 8.128, 12.173], [10.132, 4.521, 12.356], [10.34, 6.107, 12.677], [3.98, 4.497, 8.275], [5.157, 0.792, 7.628], [2.197, 5.063, 9.92], [7.694, 7.937, 16.775], [3.579, 1.123, 11.036], [7.414, 4.981, 6.733], [7.99, 8.861, 10.593], [1.401, 9.236, 13.695], [6.093, 6.789, 17.158], [9.169, 8.578, 19.114], [7.464, 3.607, 18.539], [5.616, 1.639, 14.62], [9.322, 2.956, 19.079], [7.406, 4.112, 14.19], [4.703, 1.644, 12.043], [9.167, 7.823, 14.273], [5.751, 2.856, 19.099], [8.109, 0.529, 17.62], [2.296, 9.59, 22.751], [5.733, 10.248, 16.48], [2.294, 2.905, 21.226], [4.211, 1.647, 18.609], [5.794, 8.154, 21.231], [7.406, 9.58, 18.634], [4.044, 6.751, 20.745], [5.962, 8.06, 18.888], [9.296, 9.586, 22.756], [7.544, 9.273, 20.938], [2.294, 1.529, 22.698], [7.561, 3.116, 16.666], [2.336, 8.702, 19.21], [4.046, 0.24, 22.323], [0.511, 8.64, 18.295], [4.084, 0.61, 15.596], [2.295, 6.78, 22.701], [0.544, 9.273, 20.935], [0.547, 6.752, 20.744], [6.871, 5.397, 18.191], [0.544, 4.023, 20.933], [5.794, 2.906, 21.226], [7.546, 0.239, 22.324], [2.292, 4.338, 22.752], [7.543, 6.753, 20.745], [2.206, 1.399, 15.177], [4.043, 1.502, 20.742], [7.545, 5.489, 22.324], [0.547, 1.501, 20.74], [9.295, 2.905, 21.225], [5.261, 4.92, 13.166], [5.796, 4.334, 22.755], [10.13, 8.388, 16.465], [4.044, 5.489, 22.326], [7.546, 1.501, 20.741], [0.463, 1.947, 18.432], [0.545, 5.489, 22.323], [9.295, 6.776, 22.698], [4.151, 9.065, 18.548], [4.045, 4.024, 20.937], [2.324, 2.474, 18.968], [9.295, 8.155, 21.23], [0.509, 0.105, 17.808], [4.048, 9.276, 20.934], [9.295, 1.525, 22.694], [4.008, 9.903, 13.957], [2.296, 8.156, 21.228], [7.294, 0.999, 15.819], [0.546, 0.24, 22.322], [0.487, 3.222, 16.76], [2.436, 3.374, 16.016], [1.473, 7.038, 17.507], [5.794, 9.583, 22.76], [4.122, 2.43, 16.735], [9.295, 4.336, 22.753], [2.666, 6.897, 15.07], [5.985, 2.925, 12.954], [5.522, 0.045, 19.097], [9.172, 3.705, 15.511], [5.796, 1.524, 22.693], [7.545, 4.024, 20.936], [5.792, 6.775, 22.7], [7.834, 10.099, 14.6], [2.483, 3.944, 14.163], [6.09, 6.305, 15.228], [9.208, 1.745, 15.336], [6.162, 10.117, 13.129], [10.281, 10.2, 14.881], [1.422, 2.081, 13.167], [3.008, 6.053, 13.133], [4.101, 7.472, 17.2]]}, "structure_after_r2SCAN": {"cell_angstrom": [10.5, 10.5, 28.0], "elements": "Si Si O O O Si O Si Si O O Si O O Si O O O O O O Si O O Si Si Si Si O O O Si O O O O Si O Si O O O O O Si O O O Si O O Si O Si O O Si O O O Si O Si O O O O O Si O Si O Hf O Hf O O O O O O O O O Hf Hf Hf Hf O O O O O O O Hf Hf Hf O O O O O Hf Hf O O O O Hf O Hf O O O Hf O Hf Hf O Hf O O Hf O O O O Hf Hf Hf O Hf O O O O O Hf O Hf O O O O O O O Ca La Ca La O", "tags": "110100111011100001001011010000100110001000000011011111000101111100111011111111111121212121222112112221222221222212122122121212212121112121111222111111111", "positions_angstrom": [[6.389, 5.518, 13.926], [5.668, 7.486, 9.543], [6.332, 1.3, 5.24], [9.969, 3.686, 13.746], [5.314, 8.679, 8.448], [4.929, 1.329, 6.094], [7.406, 1.695, 12.889], [7.904, 3.448, 10.521], [2.379, 6.621, 16.684], [9.841, 3.925, 6.968], [6.408, 3.438, 11.05], [8.705, 7.438, 15.891], [7.343, 6.442, 12.961], [1.359, 10.039, 5.487], [8.41, 9.022, 7.434], [3.289, 8.158, 5.667], [5.456, 6.79, 6.464], [8.744, 4.517, 11.412], [3.045, 9.826, 7.68], [9.927, 9.384, 7.006], [4.436, 6.545, 10.056], [8.284, 3.799, 7.429], [2.658, 2.423, 10.494], [9.959, 0.836, 12.681], [10.483, 0.13, 6.132], [8.834, 7.09, 12.87], [7.74, 1.018, 6.015], [6.879, 6.454, 7.158], [4.402, 2.863, 6.174], [0.426, 1.409, 7.002], [2.422, 0.244, 11.903], [3.821, 6.833, 6.446], [3.861, 0.31, 5.404], [7.796, 10.234, 11.43], [3.069, 0.068, 17.503], [8.003, 7.577, 6.83], [0.567, 2.962, 7.394], [3.082, 6.84, 7.925], [1.534, 3.551, 10.167], [7.867, 2.301, 7.001], [8.279, 9.181, 9.026], [9.19, 0.723, 5.261], [6.716, 6.516, 8.777], [3.444, 5.372, 5.82], [4.472, 10.071, 8.453], [1.948, 3.514, 6.819], [8.854, 5.833, 15.924], [4.162, 0.138, 9.924], [2.856, 9.693, 6.05], [0.774, 3.854, 11.579], [8.695, 2.031, 10.639], [3.393, 5.757, 9.092], [6.431, 8.231, 10.75], [2.627, 9.428, 12.98], [8.104, 3.951, 9.021], [0.556, 2.949, 9.012], [3.469, 4.04, 6.77], [2.795, 5.075, 16.918], [7.447, 10.14, 6.796], [8.925, 7.933, 11.469], [8.583, 1.096, 11.966], [3.141, 8.107, 12.236], [9.989, 4.522, 12.396], [10.157, 6.101, 12.76], [3.98, 4.497, 8.275], [5.157, 0.792, 7.628], [2.168, 5.062, 9.91], [7.355, 7.952, 16.729], [3.489, 1.099, 11.042], [7.414, 4.981, 6.733], [7.94, 8.874, 10.597], [1.243, 9.329, 13.73], [5.755, 6.837, 17.138], [8.767, 8.64, 19.131], [7.093, 3.64, 18.554], [5.428, 1.681, 14.637], [8.952, 3.034, 19.104], [7.227, 4.137, 14.182], [4.613, 1.597, 12.053], [8.938, 7.887, 14.274], [5.372, 2.89, 19.109], [7.793, 0.657, 17.761], [1.896, 9.651, 22.772], [5.516, 10.31, 16.555], [1.893, 2.967, 21.246], [3.85, 1.66, 18.65], [5.393, 8.216, 21.252], [7.011, 9.659, 18.656], [3.644, 6.813, 20.766], [5.603, 8.093, 18.87], [8.895, 9.647, 22.777], [7.143, 9.335, 20.959], [1.893, 1.591, 22.719], [7.305, 3.189, 16.676], [1.949, 8.75, 19.232], [3.646, 0.302, 22.344], [0.124, 8.675, 18.343], [3.876, 0.642, 15.625], [1.894, 6.841, 22.722], [0.144, 9.334, 20.956], [0.147, 6.814, 20.765], [6.505, 5.426, 18.154], [0.144, 4.085, 20.954], [5.394, 2.968, 21.246], [7.145, 0.3, 22.345], [1.892, 4.4, 22.773], [7.142, 6.815, 20.766], [1.978, 1.404, 15.198], [3.643, 1.564, 20.762], [7.144, 5.551, 22.345], [0.146, 1.563, 20.761], [8.894, 2.967, 21.246], [5.1, 4.906, 13.109], [5.395, 4.396, 22.776], [9.787, 8.458, 16.506], [3.644, 5.551, 22.347], [7.145, 1.563, 20.762], [0.08, 1.993, 18.468], [0.145, 5.55, 22.344], [8.894, 6.838, 22.719], [3.768, 9.062, 18.584], [3.644, 4.085, 20.958], [1.95, 2.487, 18.966], [8.894, 8.217, 21.25], [0.176, 0.144, 17.848], [3.647, 9.337, 20.955], [8.894, 1.587, 22.715], [3.856, 9.928, 13.975], [1.895, 8.217, 21.249], [7.072, 1.073, 15.898], [0.145, 0.302, 22.342], [0.213, 3.268, 16.788], [2.174, 3.38, 16.069], [1.112, 7.069, 17.535], [5.393, 9.645, 22.78], [3.857, 2.448, 16.765], [8.895, 4.398, 22.774], [2.31, 6.906, 15.1], [5.857, 2.931, 12.943], [5.127, 0.066, 19.151], [8.954, 3.748, 15.545], [5.395, 1.585, 22.714], [7.145, 4.085, 20.956], [5.391, 6.836, 22.721], [7.637, 10.157, 14.698], [2.293, 3.939, 14.215], [5.793, 6.292, 15.197], [8.975, 1.787, 15.407], [6.036, 10.152, 13.186], [10.105, 10.263, 14.954], [1.301, 2.075, 13.167], [2.834, 6.04, 13.215], [3.743, 7.509, 17.198]]}, "run_times": ["melt and quench of 2 cells with the learned potential PET-MAD, 64 runs (153 atoms): 2,078 to 5,791 s each on 4 vCPUs (AMD EPYC, Intel Xeon).", "r²SCAN relaxation, 127 runs (153 atoms): 92 to 796 s each on 16 vCPUs (AMD EPYC, Intel Xeon).", "HSE06 single point, 4 runs (153 atoms): 467 to 1,190 s each on 16 vCPUs (AMD EPYC, Intel Xeon)."]}